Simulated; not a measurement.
{"formula": "V5Mn", "space_group": "Imma", "property": "orbital make-up of the electronic states", "method": {"name": "r²SCAN, with Löwdin's projections of the states", "program": "our DFT code", "known_error": "In our tests on 61 crystals, our DFT code and VASP agreed within 0.05 eV on a centre and 1 point on a share nine times in ten, but another choice of orbitals often changes a share by 10 to 60% of itself, and typically moves a centre by 0.1 eV, or by 0.3 for an early metal's d and 0.7 for a metal's p."}, "notes": ["Our DFT code projects the states on free atoms' orbitals, made orthogonal by Löwdin's method, and our own script averages over energy, so counts and shares are approximate.", "A shell's centre is the mean energy of the middle 80% of its filled states, over all its element's atoms, and its marks are the means around their 10% and 90% points. Its count includes its share of the bonds, so a formally empty shell has one too.", "Energies are from the Fermi level, and states are counted down to −12 eV, or −17 for V 3d. A shell may have gaps between its marks, so its centre is a mean and needn't be a level. Weight in a distant band can pull a mark far out, and the centre too.", "Densities of states are of both spins, and are converged to about 5%, except beside narrow peaks and in dips. Those at the Fermi level are averaged over about 0.1 eV, so beside a steep edge they take in its tail.", "The rest of the states lies in shells that aren't named, such as most elements' outer s, or in no orbital, as between the atoms. Most metals' empty p shells aren't projected on, so their neighbours' counts and shares take in part of that weight.", "The remaining notes are on the crystal's structure and ground state.", "r²SCAN can give a metal moments that are too large, or that the real one lacks, and can choose the wrong order."], "caution": "The crystal's structure or ground state is in some doubt; see the notes after the results.", "structure": {"cell": {"a": 2.964, "b": 4.193, "c": 25.143}, "sites": [["V", "4e", 0, 0.25, 0.0407], ["V", "4e", 0, 0.25, 0.2096], ["V", "4e", 0, 0.25, 0.3749], ["V", "4e", 0, 0.25, 0.5422], ["V", "4e", 0, 0.25, 0.7078], ["Mn", "4e", 0, 0.25, 0.8751]], "relaxed_in": "r²SCAN", "starting_structure": "a calculated one from the Alexandria database"}, "values": {"filled_shells": {"V 3d": {"electrons_per_atom": 4.0, "centre_eV": -1.46, "lower_mark_eV": -3.1, "upper_mark_eV": -0.3}, "Mn 3d": {"electrons_per_atom": 5.9, "centre_eV": -2.08, "lower_mark_eV": -3.3, "upper_mark_eV": -0.6}}, "states_at_the_fermi_level_per_eV_per_atom": 1.07, "mean_states_per_eV_per_atom_in_ranges_from_the_fermi_level": {"−1.5 to 0 eV": 1.61, "−0.3 to 0 eV": 1.37, "0 to 0.3 eV": 0.89, "0 to 1.5 eV": 0.78}, "shares_at_the_fermi_level_percent": {"V 3d": 78, "Mn 3d": 8, "the rest": 14}, "states_at_the_fermi_level_per_eV_per_atom_of_its_element": {"V 3d": 1.0, "Mn 3d": 0.5}}, "ground_state": {"method": "r²SCAN", "program": "our DFT code", "energy_above_hull_meV_per_atom": 13, "magnetic_order": "antiferromagnetic", "kind_of_order_is_decided_in_this_method": false}, "notes_on_the_results": {"notes": ["Within 1.5 eV of the Fermi level the density of states, per eV and atom and averaged over about 0.1 eV, is highest (1.87) at −0.45 eV. It stays above half of that from −2.12 to +0.13 eV, which reaches beyond those 1.5 eV. Within 1.5 eV of the Fermi level it is lowest (0.52) at +0.65 eV.", "The remaining notes are on the crystal's structure and ground state.", "The magnetic order is undecided, since the lowest states are too close to rank with confidence."]}, "run_times": {"this_property": ["Our DFT code, r²SCAN single point with density of states (24 atoms, 324 k-points, 1,056-point k-mesh for the density of states, spin-polarised): 3.4 min on 16 vCPUs (Intel Xeon)."]}}